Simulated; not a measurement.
{"formula": "GaN", "space_group": "P6_3mc", "property": "the volume at which its energy is least, and the bulk modulus", "method": {"name": "AFQMC on the volume, starting from the crystal as relaxed in r²SCAN", "program": "Our DFT code; VASP 6.6.1", "by_quantity": ["bulk modulus: AFQMC, under hydrostatic pressure; in a supercell of 12 atoms, carried to the infinite crystal by the RPA", "volume: AFQMC; in a supercell of 12 atoms, carried to the infinite crystal by the RPA"], "in_general": "Auxiliary-field quantum Monte Carlo (AFQMC), without a constraint, in a supercell of up to 168 electrons, carried to the infinite crystal by Hartree–Fock and the random-phase approximation (RPA). It takes three volumes, without vibrations. For twelve simple crystals its volumes lay 0.9% above the measurements in Goldzak et al. (2022) on average, and r²SCAN's 1.2%. Its bulk moduli missed by 2% (at most 8%), and r²SCAN's by 3%. Our DFT code does the random walk, with harder atomic datasets than a ground state's, at their own cutoff. VASP gives Hartree–Fock and the RPA. Our own scripts choose the supercells, extrapolate in the basis and the k-mesh, and add the parts.", "caveats": ["The errors are judged from the walk's noise, and from our tests on other crystals against measurements and in larger supercells."]}, "notes": ["The errors are judged from the walk's noise, and from our tests on other crystals against measurements and in larger supercells. The curve's shape is r²SCAN's: the volume takes only its slope from AFQMC, and the bulk modulus its curvature too."], "caution": "Some of these results are doubtful; see the notes after them.", "structure": {"cell": {"a": 3.183, "c": 5.183}, "sites": [["Ga", "2b", "1/3", "2/3", 0], ["N", "2b", "1/3", "2/3", 0.3769]], "relaxed_in": "r²SCAN", "starting_structure": "a calculated one from the Materials Project"}, "values": {"volume_by_AFQMC_in_Å³_per_atom": 11.44, "correction_by_AFQMC_to_the_volume_in_%": 0.6, "bulk_modulus_by_AFQMC_in_GPa": 196}, "notes_on_the_results": {"notes": ["Our DFT code calculated the energy by auxiliary-field quantum Monte Carlo (AFQMC) at 10.29, 11.37 and 12.57 Å³ per atom, in a supercell of 12 atoms at one k-point, with a basis made from PBEsol's orbitals. VASP carried it to the infinite crystal by the random-phase approximation (RPA) on Hartree–Fock orbitals. The cell's shape changes as it does under a slight pressure in r²SCAN.", "Volume by AFQMC: 11.44 ± 0.12 Å³ per atom, with the atoms at rest, which is 0.6% larger than r²SCAN's 11.37. The difference is no more than the error, so it doesn't settle which volume is the larger.", "Bulk modulus by AFQMC: 196 ± 13 GPa, at that volume. On the same path r²SCAN gives 196 GPa, at its own volume.", "From the smallest volume to the largest, AFQMC's energy changes by −27 meV per atom, and r²SCAN's by −11. Of AFQMC's, Hartree–Fock gives −38, the RPA's correlation 71 and the walk −59.", "Found in the same way, and set against r²SCAN's, the volume with Hartree–Fock alone is about 1% larger, and with the RPA on Hartree–Fock orbitals it is about 2% smaller."], "on_the_method": {"caveats": ["Our DFT code calculated the energy by auxiliary-field quantum Monte Carlo (AFQMC) at 10.29, 11.37 and 12.57 Å³ per atom, in a supercell of 12 atoms at one k-point, with a basis made from PBEsol's orbitals. VASP carried it to the infinite crystal by the random-phase approximation (RPA) on Hartree–Fock orbitals. The cell's shape changes as it does under a slight pressure in r²SCAN."], "uncertainty_of_the_calculation": {"bulk modulus": "13 GPa", "volume": "0.12 Å³ per atom"}}}, "run_times": {"this_calculation": ["Our DFT code, PBEsol ground state (4 atoms, 75 k-points): 1 s on 4 vCPUs (AMD EPYC).", "Our DFT code, r²SCAN relaxation in a fixed cell, 5 runs (4 atoms, 1,008 k-points): from 6 s (1 step) to 12 s (3 steps) on 4 vCPUs (Intel Xeon), summing to 47 s.", "Our DFT code, free-projection AFQMC energy with its PBEsol orbitals, 3 runs (12 atoms, 1 k-point, 108 correlated electrons, 351 orbitals): from 38 min (statistical error of 0.9 meV per atom) to 48 min (statistical error of 1.0 meV per atom) on 32 vCPUs (Intel Xeon), summing to 2.1 h."]}}